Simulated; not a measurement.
{"formula": "AmI3", "space_group": "R-3", "property": "magnetic ordering temperature, exchange couplings and magnons", "method": {"name": "r²SCAN linear response, with a classical Monte Carlo", "program": "The DFT code and UppASD 6.0.2", "known_error": "Our tests had too few crystals with such spins to give its error, but a weak ferromagnet's temperature can be over ten times too high."}, "notes": ["These values belong to the calculated collinear order, which may well not be the real one, and another order would have others.", "The spins are turned slightly, with all the electrons free to relax, and the energy is mapped on E = −Σ J e·e over pairs of unit vectors, so a positive J favours parallel spins.", "The response is on a k-mesh of 320 points, with 92 empty bands and a smearing of 0.1 eV.", "The Curie–Weiss temperature is much rougher than an ordering temperature, and can have the wrong sign where couplings compete.", "The remaining notes are on the crystal's structure and ground state.", "Nearly all the compounds of Am from which the hull is built are copies of like elements' compounds, so a missing competing phase is likelier than usual.", "A partly filled 5f shell has several states in r²SCAN, and a calculation can end in one that is up to 0.1 eV per atom above the lowest, with another gap and another ranking of the magnetic orders. In our tests against measurement, r²SCAN bound trivalent americium too weakly, by about 0.8 eV for each Am atom, and tetravalent by 0.4. So it can make americium divalent where it really isn't.", "The ground state's moments on americium are the spins alone, without the orbital moments that spin–orbit coupling brings. In trivalent americium, the usual kind, the orbital moment cancels the spin, so americium may really have no moment.", "r²SCAN+rVV10 can give a metal moments that are too large, or that the real one lacks, and can choose the wrong order."], "caution": "Some of these results are doubtful; see the notes after them.", "values": {"curie_temperature_K": null}, "structure": {"cell": {"a": 7.569, "c": 21.19}, "sites": [["Am", "6c", 0, 0, 0.166], ["I", "18f", 0.0017, 0.3467, 0.413]], "relaxed_in": "r²SCAN+rVV10", "starting_structure": "a guess, made by putting other elements into another crystal's structure, with its cell estimated from like compounds, by learned potentials and a fit to DFT's volumes"}, "ground_state": {"method": "r²SCAN+rVV10", "program": "dft", "energy_above_hull_meV_per_atom": 25, "magnetic_order": "ferromagnetic"}, "notes_on_the_results": {"notes": ["Because of the f moments of Am, none of the figures below is given as a value.", "An oxide or a halide without a gap is often a false metal, whose couplings can be far from the real crystal's.", "In this calculation it is a metal. Its spins are Am 6.00 μB, with what they induce around them. The moment on I (0.11 μB) counts as induced, and not as a spin. Spin–orbit coupling is left out, and the functional describes the f moments of Am badly, so what follows may be far from the truth.", "The chief couplings in meV, each with the first atom's number of such neighbours: Am–Am +31.7 (3 at 4.37 Å), +0.6 (6 at 7.57 Å), +0.6 (6 at 8.31 Å).", "All of one atom's couplings add up to: Am +105 meV. The model fades them out between 7 and 14 Å, and each sum is of the faded ones, though the chief couplings are given whole.", "In the model this order is stable against every small turn, so no spiral, canting or other order lies lower.", "In a classical Monte Carlo (UppASD) it orders at 232 K, against 404 K in mean field. The Curie–Weiss temperature is +404 K.", "Magnons, by UppASD's linear spin-wave theory without anisotropy: their band is 65 meV wide, and the stiffness D of ħω = Dq² is 118 meV Å², the geometric mean of three principal values that run from 52 to 180. That is an exchange stiffness A of 1.6 pJ/m. The higher magnons would be broadened by the electrons' spin flips.", "The remaining notes are on the crystal's structure and ground state.", "The crystal lies 25 meV per atom above another structure of this formula, one built by analogy with a form of PuI₃, in space group Cmcm.", "r²SCAN puts the filled 5f levels of americium too high and the empty ones too low, which can close a gap, and then makes its magnetic order unreliable. Such salts are usually insulators, so the real crystal may well have a gap.", "Spin–orbit coupling takes the ground state's density of states at the Fermi level from 0.61 to 1.22 per eV per atom. So large a change may come from a sharp peak, and is then unreliable."]}, "run_times": {"this_property": ["r²SCAN single point (8 atoms, 50 k-points, spin-polarised, light settings): 32 s on 4 vCPUs (Intel Xeon).", "r²SCAN single point with exchange couplings (8 atoms, 320 k-points, spin-polarised): 20 min on 16 vCPUs (Intel Xeon).", "UppASD, classical Heisenberg Monte Carlo temperature scan with the model's ground state and spin waves (2 spins and 67 couplings per cell, supercells of some thousands of spins): 18 s on 16 vCPUs (Intel Xeon).", "Together these used 5.5 vCPU-hours."]}}